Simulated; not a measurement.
{"formula": "KFe2Cl6", "space_group": "P-1", "property": "orbital make-up of the electronic states", "method": {"name": "r²SCAN+U+rVV10 (U = 2.5 eV on Fe), with Löwdin's projections of the states", "program": "our DFT code", "known_error": "In our tests on eleven compounds of Cr to Ni, VASP's U, which acts on other orbitals than our DFT code's, gave the d states 1 to 9 points more of the valence edge, in one made the lowest empty state another band's, and moved the d states' centre up by up to 0.4 eV and the anion's p down by up to 0.6 in the five where those were compared, while another choice of orbitals often changes a share by 10 to 60% of itself."}, "notes": ["Our DFT code projects the states on free atoms' orbitals, made orthogonal by Löwdin's method, and our own script averages over energy, so counts and shares are approximate.", "A shell's centre is the mean energy of the middle 80% of its filled states, over all its element's atoms, and its marks are the means around their 10% and 90% points. Its count includes its share of the bonds, so a formally empty shell has one too.", "Energies are from the valence-band top, and states are counted down to −12 eV, or −17 for K 3p and Cl 3p. A shell may have gaps between its marks, so its centre is a mean and needn't be a level. Weight in a distant band can pull a mark far out, and the centre too.", "The U lowers the filled states of the shell that it acts on and raises the empty ones, so these figures depend on its size.", "The shares of the highest filled and the lowest empty state are means over any states that are degenerate with them. Those within 0.3 eV can differ, since a flatter band nearby can outweigh that state.", "The rest of the states lies in shells that aren't named, such as most elements' outer s, or in no orbital, as between the atoms. Most metals' empty p shells aren't projected on, so their neighbours' counts and shares take in part of that weight.", "The remaining notes are on the crystal's structure and ground state.", "In our tests on five chlorides and bromides, the gap in r²SCAN with a U was up to 1.5 eV too narrow.", "r²SCAN+U+rVV10 can choose the wrong magnetic order, or give one to a crystal that really has none.", "With a U, an order of the d orbitals can distort a crystal far more than it really does."], "caution": "The crystal's structure or ground state is in some doubt; see the notes after the results.", "values": {"filled_shells": {"K 3p": {"electrons_per_atom": 6.0, "centre_eV": -12.22, "lower_mark_eV": -12.3, "upper_mark_eV": -12.2}, "Fe 3d": {"electrons_per_atom": 6.0, "centre_eV": -4.85, "lower_mark_eV": -7.2, "upper_mark_eV": -1.0}, "Cl 3p": {"electrons_per_atom": 5.6, "centre_eV": -2.5, "lower_mark_eV": -4.5, "upper_mark_eV": -1.2}}, "shares_within_0.3_eV_of_the_valence_band_top_percent": {"Fe 3d": 85, "Cl 3p": 14, "the rest": 1}, "shares_within_0.3_eV_of_the_conduction_band_bottom_percent": {"Fe 3d": 83, "Cl 3p": 15, "the rest": 2}, "shares_of_the_highest_filled_state_percent": {"Fe 3d": 83, "Cl 3p": 16, "the rest": 1}, "shares_of_the_lowest_empty_state_percent": {"Fe 3d": 81, "Cl 3p": 16, "the rest": 3}}, "structure": {"cell": {"a": 5.745, "b": 8.898, "c": 9.522, "alpha": 81.73, "beta": 88.27, "gamma": 76.02}, "sites": [["K", "2i", 0.2468, 0.0736, 0.2807], ["Fe", "2i", 0.0333, 0.3328, 0.6336], ["Fe", "2i", 0.4942, 0.6629, 0.095], ["Cl", "2i", 0.0209, 0.6032, 0.6252], ["Cl", "2i", 0.1243, 0.3171, 0.8975], ["Cl", "2i", 0.2067, 0.0704, 0.6247], ["Cl", "2i", 0.2816, 0.8986, 0.0092], ["Cl", "2i", 0.388, 0.6842, 0.3347], ["Cl", "2i", 0.4795, 0.3989, 0.1472]], "relaxed_in": "r²SCAN+U+rVV10 (U = 2.5 eV on Fe)", "starting_structure": "a calculated one from the Alexandria database"}, "ground_state": {"method": "r²SCAN+U+rVV10", "program": "our DFT code", "energy_above_hull_meV_per_atom": 61, "magnetic_order": "antiferromagnetic"}, "notes_on_the_results": {"notes": ["The highest energy at which K 3p holds most of the states is −12.12 eV, and the next band begins 4.75 eV above that.", "The remaining notes are on the crystal's structure and ground state.", "The crystal's relaxation began in space group C2/c with 18 atoms in the primitive cell, and didn't keep that symmetry.", "Against the structure on which the magnetic orders were first compared, the lowest one's relaxation strains the crystal by up to 8.9% and shifts atoms by up to 1.27 Å.", "The electrons with a U may settle in several states, and this is the lowest that a search found in this cell."]}, "run_times": {"this_property": ["Our DFT code, r²SCAN+U+rVV10 single point with density of states (36 atoms, 3×3×3 k-mesh, 252-point k-mesh for the density of states, spin-polarised): 5.0 min on 16 vCPUs (AMD EPYC)."]}}